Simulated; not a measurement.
{"formula": "Sn2P2Se6", "space_group": "P2_1/c", "property": "the gap, split-off energies, and Rashba and valley splittings of an insulator", "method": {"name": "a study of the band edges with spin–orbit coupling, starting from the crystal as relaxed in r²SCAN+rVV10", "program": "dft", "settings": {"functional": "r2SCAN"}, "run_in": "r²SCAN with spin–orbit coupling", "as_run": ["The DFT code calculated the crystal again in r²SCAN with spin–orbit coupling, self-consistently and with no atom moved."], "in_general": "The DFT code finds the band edges self-consistently with spin–orbit coupling, on the ground state's structure. A Rashba or other linear coefficient is half the slope at which the spins' branches part, from where time reversal joins them. In r²SCAN, split-off energies lie typically 5% under the measurements in Carrier and Wei (arXiv:cond-mat/0403409). One giant Rashba splitting matches Sakano's photoemission (arXiv:1205.3005). The gaps are too narrow. The DFT code gives the levels and spins. Our own scripts take their differences and slopes, and take the crystal field out of a split-off energy by Hopfield's model."}, "notes": ["The DFT code calculated the crystal again in r²SCAN with spin–orbit coupling, self-consistently and with no atom moved.", "The crystal has an inversion, which with time reversal keeps every level twofold, so no band's spins are split."], "structure": {"cell": {"a": 6.852, "b": 7.673, "c": 11.909, "beta": 124.36}, "sites": [["Sn", "4e", 0.2482, 0.128, 0.2891], ["P", "4e", 0.1224, 0.6062, 0.0673], ["Se", "4e", 0.1048, 0.1881, 0.9412], ["Se", "4e", 0.2912, 0.6985, 0.9646], ["Se", "4e", 0.3783, 0.0065, 0.7669]], "relaxed_in": "r²SCAN+rVV10", "starting_structure": "a measured one from the Crystallography Open Database"}, "values": {"band_gap_with_spin–orbit_coupling_in_r²SCAN_in_eV": 1.35, "split-off_energy_of_the_valence_edge_in_r²SCAN_in_eV": null, "spin_splitting_at_the_valence_edge_in_r²SCAN_in_meV": 0, "linear_coefficient_of_the_valence_edge's_spin_splitting_in_r²SCAN_in_eV_Å": 0, "share_of_Rashba's_pattern_in_the_valence_edge's_spins_in_r²SCAN_in_%": 0, "share_of_the_valence_edge's_spins_on_one_axis_in_r²SCAN_in_%": null, "overall_share_of_the_valence_edge's_spins_on_one_axis_in_r²SCAN_in_%": null, "split-off_energy_of_the_conduction_edge_in_r²SCAN_in_eV": null, "spin_splitting_at_the_conduction_edge_in_r²SCAN_in_meV": 0, "linear_coefficient_of_the_conduction_edge's_spin_splitting_in_r²SCAN_in_eV_Å": 0, "share_of_Rashba's_pattern_in_the_conduction_edge's_spins_in_r²SCAN_in_%": 0, "share_of_the_conduction_edge's_spins_on_one_axis_in_r²SCAN_in_%": null, "overall_share_of_the_conduction_edge's_spins_on_one_axis_in_r²SCAN_in_%": null, "valley_splitting_of_the_valence_edge_in_r²SCAN_in_meV": 0}, "notes_on_the_results": {"notes": ["Band gap with the coupling: 1.35 eV, indirect, from a point near k = (0, 0.31, 0) to a point near k = (0.42, 0, −0.75), against 1.38 eV without it. Here k is in the reciprocal axes of the conventional cell.", "Without the coupling, neither edge is a threefold level that lies clear of the other bands, so no split-off energy is given."]}, "run_times": {"this_calculation": ["r²SCAN single point (20 atoms, 24 k-points): 20 s on 4 vCPUs (AMD EPYC).", "r²SCAN single point (20 atoms, 72 k-points): 13 s on 16 vCPUs (AMD EPYC).", "r²SCAN single point with band energies, 3 runs (20 atoms, 24 k-points): from 14 s (bands at 44 k-points) to 22 s (bands at 71 k-points) on 16 vCPUs (AMD EPYC), summing to 52 s.", "r²SCAN+SOC single point with band energies (20 atoms, 24 k-points, with a search for the band edges over many further k-points): 31 s on 16 vCPUs (AMD EPYC).", "Together these used 27 vCPU-minutes."]}}